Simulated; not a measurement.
{"formula": "RuS2", "space_group": "Pnnm", "property": "lattice thermal conductivity", "of": {"temperature_K": 600}, "method": {"name": "the phonons' Boltzmann equation with three-phonon, four-phonon and isotope scattering, and wave-like tunnelling between branches, on forces from r²SCAN", "program": "The DFT code, phono3py 4.13 and FourPhonon 1.3, with our own scripts for the force constants", "known_error": "In our test of r²SCAN near 300 K on 44 crystals that are bonded in three dimensions, it lay typically 13% above single crystals' measured values and 50% above polycrystals', and one in ten was off by a factor of 2."}, "notes": ["The conductivity is a mean over directions, for the perfect lattice as it is at 0 K, whether or not that survives to this temperature.", "The force constants were fitted to the forces in 156 randomly displaced supercells, with Born charges found by perturbation theory with r²SCAN.", "The strongest bonds set the cubic forces' share, which says little of a loosely held atom.", "The carriers' medians are weighted by the heat that each mode carries, and that of the free path needn't be the product of the other two. These medians follow whichever modes still carry the heat, so more scattering can raise them.", "Branches are counted from the lowest at each wavevector.", "The phonons' mesh has 2,145 wavevectors, and a listed mode's share of the heat is that of all its equivalent wavevectors together. The modes nearest Γ also stand for the longer waves that the mesh misses, so their shares, and those of the lowest frequencies, depend on the mesh.", "Tunnelling between branches is in the conductivity, and is left out of the shares of the heat and of the medians.", "The grains' walls are taken to scatter every phonon. The values by axis within one grain include tunnelling.", "Wavevectors q are in the reciprocal axes of the conventional cell."], "caution": "The crystal's structure or ground state is in some doubt; see the notes after the results.", "structure": {"cell": {"a": 4.563, "b": 5.648, "c": 3.579}, "sites": [["Ru", "2a", 0, 0, 0], ["S", "4g", 0.1969, 0.3824, 0]], "relaxed_in": "r²SCAN", "starting_structure": "a calculated one from the Alexandria database"}, "values": {"conductivity_W_per_m_K": 16, "conductivity_by_axis_W_per_m_K": {"a": 14, "b": 15, "c": 20}, "isotopically_pure_conductivity_W_per_m_K": 17, "conductivity_in_100_nm_grains_W_per_m_K": 12, "conductivity_by_axis_within_one_100_nm_grain_W_per_m_K": {"a": 9.8, "b": 10, "c": 14}, "frequency_below_which_heat_is_carried_in_100_nm_grains_cm-1": {"50%": 139, "90%": 293}, "percent_of_heat_by_the_lowest_three_branches_in_100_nm_grains": 74, "lattice_thermal_diffusivity_mm2_per_s": 6.3, "isochoric_heat_capacity_MJ_per_m3_K": 2.57, "heat_carriers": {"median_free_path_nm": 36, "median_speed_km_per_s": 4.0, "median_lifetime_ps": 8.5, "percent_of_heat_capacity_that_carries_half_the_heat": 2.9}, "frequency_below_which_heat_is_carried_cm-1": {"50%": 122, "90%": 272}, "percent_of_heat_by_frequency_cm-1": {"0 to 50": 11, "50 to 100": 24, "100 to 150": 32, "150 to 200": 17, "200 to 250": 4, "250 to 300": 5, "300 to 350": 4, "over 350": 3}, "percent_of_heat_by_branch": {"1": 34, "2": 24, "3": 23, "4": 4, "5": 2, "6": 1, "7 to 18": 11}, "modes_that_carry_the_most_heat": [{"branch": 3, "at": "q = (0, 0, 1/15)", "equivalent_wavevectors": 2, "frequency_cm-1": 45, "speed_km_per_s": 7.2, "lifetime_ps": 48, "percent_of_heat": 1.3}, {"branch": 3, "at": "q = (0, 1/11, 1/15)", "equivalent_wavevectors": 4, "frequency_cm-1": 57, "speed_km_per_s": 6.9, "lifetime_ps": 32, "percent_of_heat": 1.3}, {"branch": 3, "at": "q = (0, 1/11, 0)", "equivalent_wavevectors": 2, "frequency_cm-1": 45, "speed_km_per_s": 8.3, "lifetime_ps": 35, "percent_of_heat": 1.1}, {"branch": 1, "at": "q = (0, 1/11, 0)", "equivalent_wavevectors": 2, "frequency_cm-1": 20, "speed_km_per_s": 3.8, "lifetime_ps": 160, "percent_of_heat": 1.0}, {"branch": 3, "at": "q = (1/13, 1/11, 1/15)", "equivalent_wavevectors": 8, "frequency_cm-1": 73, "speed_km_per_s": 7.1, "lifetime_ps": 13, "percent_of_heat": 1.0}, {"branch": 1, "at": "q = (0, 0, 1/15)", "equivalent_wavevectors": 2, "frequency_cm-1": 23, "speed_km_per_s": 3.8, "lifetime_ps": 120, "percent_of_heat": 0.9}, {"branch": 3, "at": "q = (1/13, 0, 0)", "equivalent_wavevectors": 2, "frequency_cm-1": 39, "speed_km_per_s": 6.8, "lifetime_ps": 39, "percent_of_heat": 0.9}, {"branch": 1, "at": "q = (1/13, 1/11, 1/15)", "equivalent_wavevectors": 8, "frequency_cm-1": 37, "speed_km_per_s": 4.0, "lifetime_ps": 34, "percent_of_heat": 0.8}], "heat_capacity_weighted_anharmonic_linewidth_percent_of_frequency": 0.74, "cubic_forces_at_classical_thermal_displacements_percent_of_harmonic": 14, "four_phonon_percent_of_heat_carrying_phonons_scattering": 5, "tunnelling_percent_of_conductivity": 1}, "ground_state": {"method": "r²SCAN", "program": "dft", "energy_above_hull_meV_per_atom": 31, "magnetic_order": "none"}, "notes_on_the_results": {"notes": ["The conductivity would be 7% higher without four-phonon scattering, and 1% lower in the relaxation-time approximation.", "Our own correction for the longest sound waves, which phono3py's mesh samples poorly, gives 6% of the conductivity.", "By the fitted force constants, the lowest optical mode at Γ is 163 cm⁻¹, moving the atoms mostly along c, with 90% of its kinetic energy on Ru and 10% on S; and the lowest mode of the waves that double the cell, at q = (0, 1/2, 0), is 110 cm⁻¹, moving the atoms mostly along c, with 70% of its kinetic energy on Ru and 30% on S. A mode can be low because its atoms are heavy, so these shares needn't show which atom is held most loosely.", "A separate calculation of its harmonic spectrum, by frozen waves, found no imaginary mode at its own wavevectors.", "The remaining notes are on the crystal's structure and ground state.", "The crystal lies 31 meV per atom above another structure of this formula, a measured one (COD 9016356) in space group Pa-3.", "At its size, the gap in r²SCAN is typically 20 to 40% too narrow, by our tests, and can be under half the real one."]}, "run_times": {"this_property": ["Drawing of randomly displaced supercells: 1 s on 4 vCPUs (Intel Xeon).", "r²SCAN single point, 158 runs: from 9 s (18 atoms, 18 k-points) to 28 s (30 atoms, 18 k-points) on 4 vCPUs (Intel Xeon), summing to 45 min.", "r²SCAN single point, 2 runs (30 atoms, 40 k-points): 6 to 24 s each on 16 vCPUs.", "r²SCAN DFPT permittivity and Born charges with their ground state (6 atoms, 160 k-points, further k-points of its own for the field's response): 44 s on 4 vCPUs (Intel Xeon).", "phono3py and FourPhonon, phonon Boltzmann transport with three-phonon scattering and randomly sampled four-phonon processes, after a fit of force constants to given forces (6 atoms, 2,145 three-phonon q-points): 3.3 min on 16 vCPUs (Intel Xeon).", "Together these used 4.0 vCPU-hours."]}}